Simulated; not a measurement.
{"material": "amorphous Zr₀.₉Sc₀.₁O₁.₉₅ on InAs", "family": "amorphous insulators on silicon, germanium and other cubic channels", "design": {"channel": "InAs", "host": "Zr", "guest": "Sc", "share": 0.1, "nitrogen": 0}, "what": "one periodic stack of amorphous Zr₀.₉Sc₀.₁O₁.₉₅ and InAs(001), with two interfaces", "formula": "In48Sc6Zr49As40O119", "method": "A stack is periodic, with two abrupt interfaces on InAs(001), and has no native oxide, interlayer, hydrogen or fixed charge. Both of the channel's faces end in In. The insulator has just enough extra anions to take the electrons of the faces' cut bonds. The insulator was melted and quenched between the faces by the learned potential PET-MAD, with every mass set to 25 u, under restraints that keep the channel whole, its back bonds free of anions, the anions apart and the film unpolarised. Then r²SCAN relaxed it for up to about eight steps at one k-point, with the channel's inner planes held, and lined up the two sides by the potentials at their atoms. The insulator's edges are medians over 6 cells of the glass alone, which PET-MAD quenched and r²SCAN relaxed. They are from PBE0 with 1/ε∞ of exact exchange, in one snapshot of PET-MAD's zero-point and 300 K vibrations. The channel's edges are HSE06's at r²SCAN's lattice, with the valence edge raised as spin–orbit coupling raises r²SCAN's. The code is our DFT code, but for the channel's lattice and spin–orbit shift and the glass's ε∞, which are VASP's.", "check_against_measurements": {"summary": "This method failed its check, against internal photoemission from one group on 12 channels and photoemission from seven groups on silicon. Between channels, a change in the insulator's conduction edge over the channel's valence edge was 0.68 eV off (root mean square), where 0.5 was allowed and predicting no change gives 0.70. A change of insulator was 0.69 eV off for electrons, against 0.64, and 0.87 for holes, against 0.92. Without silica, both were about twice as far off as predicting no change. Against internal photoemission, the conduction edges of insulators other than silica lay 0.5 eV too low on silicon, on average, and 0.5 eV too high on germanium. Barriers for holes were 0.7 eV too high on average, and Al₂O₃'s and HfO₂'s on silicon 0.9 to 2.3 eV too high. Nine of the alloy channels weren't compared, SiGe among them. The channel's gap, which the barrier for electrons subtracts, is unchecked, as are the density, the permittivity and the bonds.", "properties": {}}, "caveats": ["The potential feels no long-range field, and it sets where the ions near the interface end up, and so the interface's dipole. Melting eight pairs again in r²SCAN moved their mean barriers by up to 0.7 eV, and the standard errors leave that out.", "A stack has a gap if r²SCAN gives it over 0.3 eV at its one k-point. The others are averaged in, and the mean is unsound if they are the majority.", "By our own rule, a cell is partly crystallised if its cations' strongest Bragg peak is over half a perfect crystal's. Glassy ones have 0.15 to 0.4 of it, and some lie between.", "The hybrid's gaps of these glasses can miss those of real films by about 2 eV either way. Silica's is 9.9 eV against a measured 8.9 (Afanas'ev and Stesmans, 2000)."], "this_stack": {"electron_barrier_ev": 3.012, "hole_barrier_ev": 2.373, "r2scan_gap_at_one_k_point_ev": 1.255}, "mean_of_all_stacks": {"electron_barrier_ev": 2.881, "hole_barrier_ev": 2.504, "percent_with_a_gap": 100.0}, "partly_crystallised": false, "strongest_bragg_peak_of_the_cations": 0.251, "mean_atom_of_the_channel_faces": {"bonds_to_insulator_anions": 2.25, "bonds_to_insulator_cations": 0.125, "bonds_along_the_face": 0.0, "share_with_under_four_bonds": 0.062}, "largest_force_left_ev_angstrom": 0.052, "quench_ps": 13.8, "structure_from_learned_potential": {"lattice_angstrom": [[12.219, 0.0, 0.0], [0.0, 12.219, 0.0], [0.0, 0.0, 33.853]], "sites_fractional": [["In", 0.0031, 0.0288, 0.453], ["In", 0.2284, 0.2334, 0.4495], ["In", 0.0437, 0.5297, 0.4629], ["In", 0.2836, 0.7736, 0.4426], ["In", 0.4848, 0.9956, 0.4536], ["In", 0.7117, 0.2058, 0.4576], ["In", 0.5145, 0.5227, 0.4443], ["In", 0.75, 0.7375, 0.4468], ["As", 0.1299, 0.3881, 0.4091], ["As", 0.3741, 0.128, 0.4067], ["As", 0.1201, 0.8852, 0.4096], ["As", 0.387, 0.6337, 0.3986], ["As", 0.6305, 0.3675, 0.4102], ["As", 0.8675, 0.1348, 0.4072], ["As", 0.6317, 0.8846, 0.4093], ["As", 0.8938, 0.6176, 0.4096], ["In", 0.0027, 0.2598, 0.3627], ["In", 0.2484, 0.0012, 0.3615], ["In", 0.0028, 0.7533, 0.3625], ["In", 0.253, 0.5016, 0.3604], ["In", 0.5016, 0.2537, 0.3617], ["In", 0.7542, 0.0032, 0.3608], ["In", 0.5139, 0.7627, 0.3591], ["In", 0.7571, 0.4985, 0.3635], ["As", 0.125, 0.125, 0.3158], ["As", 0.375, 0.375, 0.3158], ["As", 0.125, 0.625, 0.3158], ["As", 0.375, 0.875, 0.3158], ["As", 0.625, 0.125, 0.3158], ["As", 0.875, 0.375, 0.3158], ["As", 0.625, 0.625, 0.3158], ["As", 0.875, 0.875, 0.3158], ["In", 0.0, 0.0, 0.2707], ["In", 0.25, 0.25, 0.2707], ["In", 0.0, 0.5, 0.2707], ["In", 0.25, 0.75, 0.2707], ["In", 0.5, 0.0, 0.2707], ["In", 0.75, 0.25, 0.2707], ["In", 0.5, 0.5, 0.2707], ["In", 0.75, 0.75, 0.2707], ["As", 0.125, 0.375, 0.2256], ["As", 0.375, 0.125, 0.2256], ["As", 0.125, 0.875, 0.2256], ["As", 0.375, 0.625, 0.2256], ["As", 0.625, 0.375, 0.2256], ["As", 0.875, 0.125, 0.2256], ["As", 0.625, 0.875, 0.2256], ["As", 0.875, 0.625, 0.2256], ["In", 0.0, 0.25, 0.1805], ["In", 0.25, 0.0, 0.1805], ["In", 0.0, 0.75, 0.1805], ["In", 0.25, 0.5, 0.1805], ["In", 0.5, 0.25, 0.1805], ["In", 0.75, 0.0, 0.1805], ["In", 0.5, 0.75, 0.1805], ["In", 0.75, 0.5, 0.1805], ["As", 0.125, 0.125, 0.1353], ["As", 0.375, 0.375, 0.1353], ["As", 0.125, 0.625, 0.1353], ["As", 0.375, 0.875, 0.1353], ["As", 0.625, 0.125, 0.1353], ["As", 0.875, 0.375, 0.1353], ["As", 0.625, 0.625, 0.1353], ["As", 0.875, 0.875, 0.1353], ["In", 0.993, 0.0069, 0.0915], ["In", 0.2515, 0.2451, 0.0887], ["In", 0.0039, 0.4918, 0.0892], ["In", 0.2512, 0.7479, 0.0896], ["In", 0.4943, 0.0048, 0.0903], ["In", 0.7498, 0.2573, 0.0879], ["In", 0.4982, 0.5022, 0.0906], ["In", 0.7494, 0.7521, 0.0912], ["As", 0.1268, 0.3658, 0.041], ["As", 0.3728, 0.1213, 0.0407], ["As", 0.1168, 0.8783, 0.0471], ["As", 0.3887, 0.6379, 0.0438], ["As", 0.6091, 0.3736, 0.0408], ["As", 0.8988, 0.1476, 0.0445], ["As", 0.6255, 0.8815, 0.0478], ["As", 0.8735, 0.6225, 0.0449], ["In", 0.0494, 0.2261, 0.9837], ["In", 0.2459, 0.9876, 0.9988], ["In", 0.9995, 0.7515, 0.0026], ["In", 0.2896, 0.4741, 0.009], ["In", 0.486, 0.2435, 0.9877], ["In", 0.7411, 0.0379, 0.0148], ["In", 0.497, 0.7922, 0.9937], ["In", 0.6972, 0.5471, 0.0098], ["Zr", 0.4092, 0.909, 0.9122], ["Zr", 0.8832, 0.1584, 0.8951], ["O", 0.2579, 0.0745, 0.7429], ["Zr", 0.549, 0.4404, 0.5991], ["Zr", 0.2149, 0.128, 0.6831], ["Zr", 0.4104, 0.3411, 0.5274], ["O", 0.9913, 0.0183, 0.8003], ["Zr", 0.1732, 0.0531, 0.7972], ["O", 0.5779, 0.1166, 0.4874], ["Sc", 0.2505, 0.3743, 0.617], ["Zr", 0.2649, 0.7007, 0.94], ["Zr", 0.0894, 0.9281, 0.5939], ["O", 0.5285, 0.0189, 0.8793], ["O", 0.2357, 0.4261, 0.7999], ["O", 0.6067, 0.6968, 0.7727], ["O", 0.45, 0.2856, 0.7657], ["O", 0.8659, 0.5508, 0.8028], ["O", 0.895, 0.0015, 0.4985], ["Zr", 0.6658, 0.5815, 0.7315], ["O", 0.7072, 0.8846, 0.7378], ["O", 0.2432, 0.8457, 0.71], ["O", 0.7574, 0.9844, 0.9563], ["Zr", 0.7898, 0.7937, 0.6883], ["Zr", 0.2281, 0.8145, 0.8515], ["Zr", 0.0334, 0.38, 0.8889], ["O", 0.3832, 0.4031, 0.5806], ["Zr", 0.8103, 0.8676, 0.9187], ["O", 0.6736, 0.4055, 0.8106], ["Zr", 0.9354, 0.7187, 0.5484], ["Zr", 0.4531, 0.7008, 0.5824], ["O", 0.6275, 0.5046, 0.902], ["O", 0.1328, 0.2966, 0.5847], ["Zr", 0.9758, 0.6424, 0.7712], ["O", 0.5627, 0.318, 0.5504], ["O", 0.5681, 0.5748, 0.5589], ["O", 0.9134, 0.9832, 0.8906], ["Zr", 0.4634, 0.1743, 0.6426], ["Zr", 0.9981, 0.6869, 0.9053], ["Zr", 0.1653, 0.4873, 0.6979], ["O", 0.9973, 0.6344, 0.5995], ["O", 0.1285, 0.3121, 0.9354], ["O", 0.3677, 0.6984, 0.5336], ["O", 0.0296, 0.631, 0.5141], ["O", 0.0217, 0.4018, 0.8282], ["O", 0.2179, 0.6304, 0.6691], ["O", 0.1086, 0.1423, 0.4795], ["Zr", 0.1807, 0.1265, 0.9016], ["O", 0.903, 0.3083, 0.7726], ["O", 0.5489, 0.8293, 0.588], ["Zr", 0.5358, 0.816, 0.7268], ["Zr", 0.8849, 0.3428, 0.5303], ["Zr", 0.0847, 0.8736, 0.6951], ["O", 0.9631, 0.1868, 0.5493], ["O", 0.6306, 0.1462, 0.9873], ["O", 0.2911, 0.2439, 0.8852], ["Zr", 0.703, 0.593, 0.5241], ["O", 0.3007, 0.2216, 0.6352], ["O", 0.1028, 0.7071, 0.9553], ["O", 0.5215, 0.291, 0.8469], ["Zr", 0.6556, 0.0195, 0.8356], ["Zr", 0.9425, 0.088, 0.6701], ["Zr", 0.5886, 0.6624, 0.9134], ["O", 0.2794, 0.2493, 0.5118], ["O", 0.596, 0.8743, 0.813], ["Zr", 0.6672, 0.0465, 0.7102], ["Zr", 0.6101, 0.2572, 0.7909], ["O", 0.7174, 0.0351, 0.5718], ["O", 0.4321, 0.4998, 0.8065], ["O", 0.2504, 0.8523, 0.9095], ["O", 0.0394, 0.1941, 0.877], ["O", 0.1348, 0.7771, 0.5629], ["O", 0.3991, 0.8532, 0.8549], ["O", 0.1787, 0.4481, 0.8783], ["Zr", 0.8624, 0.5484, 0.6194], ["Zr", 0.7389, 0.3466, 0.6637], ["Zr", 0.542, 0.4594, 0.8547], ["O", 0.2675, 0.5401, 0.9526], ["O", 0.5376, 0.1102, 0.8072], ["O", 0.9716, 0.529, 0.904], ["Zr", 0.3962, 0.5926, 0.6802], ["O", 0.8733, 0.7621, 0.8765], ["Zr", 0.093, 0.359, 0.7764], ["Sc", 0.3328, 0.873, 0.6571], ["O", 0.0703, 0.2035, 0.6649], ["Zr", 0.904, 0.1416, 0.7744], ["O", 0.4244, 0.4473, 0.4878], ["O", 0.7908, 0.9307, 0.8247], ["O", 0.0681, 0.037, 0.7086], ["O", 0.7218, 0.0975, 0.8863], ["O", 0.2249, 0.6596, 0.8837], ["O", 0.6333, 0.6976, 0.6943], ["O", 0.6233, 0.1842, 0.7378], ["O", 0.7677, 0.2153, 0.5173], ["Zr", 0.2814, 0.5356, 0.8427], ["O", 0.9121, 0.2052, 0.9475], ["O", 0.5042, 0.1959, 0.9251], ["Zr", 0.4273, 0.1596, 0.8663], ["O", 0.9677, 0.0328, 0.6138], ["O", 0.217, 0.3543, 0.7309], ["Zr", 0.1559, 0.6669, 0.6164], ["O", 0.1584, 0.0425, 0.561], ["O", 0.3265, 0.1162, 0.8134], ["O", 0.6219, 0.1102, 0.6594], ["O", 0.3908, 0.1571, 0.6973], ["O", 0.6806, 0.9081, 0.6626], ["O", 0.6172, 0.6572, 0.9749], ["O", 0.1632, 0.0101, 0.8564], ["Zr", 0.6132, 0.0705, 0.9335], ["O", 0.7081, 0.4297, 0.7122], ["O", 0.4738, 0.5741, 0.6271], ["O", 0.7064, 0.46, 0.6198], ["O", 0.0679, 0.7952, 0.8654], ["O", 0.9466, 0.8834, 0.5633], ["Zr", 0.4809, 0.7529, 0.8163], ["O", 0.8371, 0.0961, 0.7223], ["O", 0.9136, 0.9048, 0.6835], ["O", 0.4409, 0.7269, 0.9301], ["O", 0.3179, 0.7571, 0.614], ["O", 0.0029, 0.3873, 0.4962], ["O", 0.3201, 0.4461, 0.6696], ["O", 0.3645, 0.3533, 0.9738], ["O", 0.8861, 0.4257, 0.6599], ["O", 0.8349, 0.671, 0.6558], ["O", 0.5153, 0.9859, 0.7313], ["O", 0.8025, 0.6331, 0.5711], ["O", 0.9133, 0.4042, 0.5834], ["O", 0.8635, 0.3198, 0.8719], ["Zr", 0.131, 0.1888, 0.54], ["O", 0.0808, 0.1926, 0.7785], ["O", 0.4928, 0.5266, 0.7234], ["O", 0.2146, 0.5609, 0.5757], ["Zr", 0.8758, 0.0417, 0.5526], ["O", 0.8501, 0.2197, 0.6505], ["O", 0.4091, 0.7879, 0.7621], ["O", 0.1089, 0.437, 0.6454], ["O", 0.6656, 0.803, 0.9043], ["O", 0.3759, 0.884, 0.4728], ["O", 0.6299, 0.6262, 0.4707], ["O", 0.3141, 0.6924, 0.8166], ["O", 0.4343, 0.762, 0.6838], ["O", 0.12, 0.6524, 0.7973], ["O", 0.5252, 0.9411, 0.9545], ["Sc", 0.7467, 0.8007, 0.787], ["O", 0.9152, 0.7831, 0.7957], ["O", 0.0658, 0.7411, 0.7302], ["O", 0.2015, 0.6334, 0.4701], ["O", 0.2047, 0.9933, 0.6494], ["O", 0.0438, 0.4906, 0.741], ["Sc", 0.6233, 0.1585, 0.5439], ["O", 0.8087, 0.7248, 0.5054], ["O", 0.1948, 0.8803, 0.7938], ["Zr", 0.5941, 0.9692, 0.6146], ["O", 0.5585, 0.3181, 0.6413], ["Sc", 0.9957, 0.3217, 0.6275], ["O", 0.2847, 0.5791, 0.7364], ["Zr", 0.9536, 0.8936, 0.8388], ["Zr", 0.2104, 0.6595, 0.5286], ["Zr", 0.4161, 0.1161, 0.7554], ["O", 0.519, 0.1137, 0.5879], ["Zr", 0.8476, 0.3992, 0.8183], ["O", 0.3919, 0.4689, 0.882], ["Sc", 0.2839, 0.388, 0.9211], ["O", 0.5371, 0.6402, 0.8547], ["O", 0.3345, 0.0534, 0.9072], ["Zr", 0.3672, 0.4318, 0.758], ["O", 0.094, 0.8146, 0.6396], ["O", 0.757, 0.1569, 0.8059], ["Zr", 0.232, 0.7375, 0.7594], ["O", 0.9014, 0.7678, 0.9518], ["O", 0.7692, 0.4531, 0.514], ["O", 0.3331, 0.8492, 0.9773], ["O", 0.1485, 0.0906, 0.9611], ["O", 0.809, 0.6827, 0.7385], ["O", 0.4467, 0.9857, 0.6432]]}, "structure_after_r2scan": {"lattice_angstrom": [[12.219, 0.0, 0.0], [0.0, 12.219, 0.0], [0.0, 0.0, 33.853]], "sites_fractional": [["In", 0.9983, 0.0241, 0.4527], ["In", 0.2251, 0.2285, 0.4495], ["In", 0.0399, 0.5247, 0.4624], ["In", 0.2812, 0.7692, 0.4422], ["In", 0.4811, 0.9924, 0.4532], ["In", 0.7056, 0.2029, 0.4578], ["In", 0.5086, 0.5207, 0.4452], ["In", 0.7471, 0.7337, 0.4473], ["As", 0.129, 0.3849, 0.4091], ["As", 0.3721, 0.1262, 0.4062], ["As", 0.1172, 0.8814, 0.4096], ["As", 0.3857, 0.6318, 0.3981], ["As", 0.6268, 0.3664, 0.4108], ["As", 0.8641, 0.1351, 0.4076], ["As", 0.6314, 0.8829, 0.4098], ["As", 0.8904, 0.6146, 0.4093], ["In", 0.0015, 0.2581, 0.3631], ["In", 0.246, 0.9985, 0.3619], ["In", 0.9999, 0.7503, 0.3625], ["In", 0.2514, 0.4995, 0.3605], ["In", 0.5005, 0.2528, 0.3619], ["In", 0.7535, 0.0023, 0.3611], ["In", 0.5137, 0.7622, 0.3596], ["In", 0.7539, 0.4963, 0.3638], ["As", 0.125, 0.125, 0.3158], ["As", 0.375, 0.375, 0.3158], ["As", 0.125, 0.625, 0.3158], ["As", 0.375, 0.875, 0.3158], ["As", 0.625, 0.125, 0.3158], ["As", 0.875, 0.375, 0.3158], ["As", 0.625, 0.625, 0.3158], ["As", 0.875, 0.875, 0.3158], ["In", 0.0, 0.0, 0.2707], ["In", 0.25, 0.25, 0.2707], ["In", 0.0, 0.5, 0.2707], ["In", 0.25, 0.75, 0.2707], ["In", 0.5, 0.0, 0.2707], ["In", 0.75, 0.25, 0.2707], ["In", 0.5, 0.5, 0.2707], ["In", 0.75, 0.75, 0.2707], ["As", 0.125, 0.375, 0.2256], ["As", 0.375, 0.125, 0.2256], ["As", 0.125, 0.875, 0.2256], ["As", 0.375, 0.625, 0.2256], ["As", 0.625, 0.375, 0.2256], ["As", 0.875, 0.125, 0.2256], ["As", 0.625, 0.875, 0.2256], ["As", 0.875, 0.625, 0.2256], ["In", 0.0, 0.25, 0.1805], ["In", 0.25, 0.0, 0.1805], ["In", 0.0, 0.75, 0.1805], ["In", 0.25, 0.5, 0.1805], ["In", 0.5, 0.25, 0.1805], ["In", 0.75, 0.0, 0.1805], ["In", 0.5, 0.75, 0.1805], ["In", 0.75, 0.5, 0.1805], ["As", 0.125, 0.125, 0.1353], ["As", 0.375, 0.375, 0.1353], ["As", 0.125, 0.625, 0.1353], ["As", 0.375, 0.875, 0.1353], ["As", 0.625, 0.125, 0.1353], ["As", 0.875, 0.375, 0.1353], ["As", 0.625, 0.625, 0.1353], ["As", 0.875, 0.875, 0.1353], ["In", 0.9934, 0.0068, 0.0909], ["In", 0.2512, 0.2445, 0.0879], ["In", 0.0044, 0.491, 0.0889], ["In", 0.2519, 0.7464, 0.0891], ["In", 0.4958, 0.002, 0.0896], ["In", 0.7499, 0.2563, 0.0878], ["In", 0.4994, 0.5009, 0.0901], ["In", 0.7509, 0.7498, 0.0909], ["As", 0.1236, 0.362, 0.0403], ["As", 0.3713, 0.1168, 0.0402], ["As", 0.1149, 0.8745, 0.0467], ["As", 0.3881, 0.6346, 0.0432], ["As", 0.607, 0.3676, 0.0406], ["As", 0.8972, 0.1464, 0.0436], ["As", 0.6246, 0.8756, 0.0471], ["As", 0.8719, 0.6185, 0.0442], ["In", 0.0474, 0.2193, 0.9825], ["In", 0.2452, 0.9806, 0.9981], ["In", 0.9978, 0.7476, 0.0018], ["In", 0.2888, 0.4687, 0.0084], ["In", 0.4841, 0.2368, 0.9863], ["In", 0.7398, 0.0331, 0.0145], ["In", 0.4948, 0.7859, 0.9927], ["In", 0.6963, 0.5392, 0.009], ["Zr", 0.4075, 0.8988, 0.9107], ["Zr", 0.8805, 0.1494, 0.8942], ["O", 0.2557, 0.0624, 0.7422], ["Zr", 0.5456, 0.4292, 0.5989], ["Zr", 0.2122, 0.1146, 0.683], ["Zr", 0.4061, 0.334, 0.527], ["O", 0.989, 0.0057, 0.7986], ["Zr", 0.1701, 0.0407, 0.796], ["O", 0.5732, 0.1119, 0.4868], ["Sc", 0.2489, 0.3582, 0.6177], ["Zr", 0.2627, 0.6931, 0.9398], ["Zr", 0.0891, 0.918, 0.5938], ["O", 0.5255, 0.0083, 0.879], ["O", 0.2338, 0.4141, 0.7994], ["O", 0.6049, 0.6846, 0.7726], ["O", 0.446, 0.2736, 0.7654], ["O", 0.8591, 0.5387, 0.8006], ["O", 0.8925, 0.9922, 0.4983], ["Zr", 0.665, 0.5688, 0.732], ["O", 0.7051, 0.8725, 0.7372], ["O", 0.2403, 0.8314, 0.7089], ["O", 0.7539, 0.976, 0.9566], ["Zr", 0.7872, 0.781, 0.6874], ["Zr", 0.2257, 0.8024, 0.8509], ["Zr", 0.0296, 0.3725, 0.8882], ["O", 0.3785, 0.3915, 0.5807], ["Zr", 0.8069, 0.8625, 0.9176], ["O", 0.6698, 0.3937, 0.8096], ["Zr", 0.9322, 0.7102, 0.548], ["Zr", 0.4506, 0.6901, 0.5812], ["O", 0.6241, 0.4947, 0.9013], ["O", 0.1309, 0.2838, 0.5845], ["Zr", 0.9729, 0.6301, 0.7704], ["O", 0.558, 0.3093, 0.55], ["O", 0.5642, 0.5632, 0.5581], ["O", 0.9138, 0.9747, 0.8895], ["Zr", 0.4618, 0.1608, 0.6422], ["Zr", 0.9928, 0.679, 0.9054], ["Zr", 0.1627, 0.476, 0.6974], ["O", 0.9952, 0.6227, 0.5983], ["O", 0.1235, 0.3085, 0.9356], ["O", 0.3665, 0.6928, 0.5318], ["O", 0.0278, 0.6254, 0.5131], ["O", 0.0176, 0.3933, 0.8275], ["O", 0.217, 0.6167, 0.6673], ["O", 0.1054, 0.1363, 0.4784], ["Zr", 0.1772, 0.114, 0.9004], ["O", 0.9004, 0.2968, 0.7721], ["O", 0.5475, 0.8175, 0.587], ["Zr", 0.5338, 0.8024, 0.7257], ["Zr", 0.8827, 0.3343, 0.5291], ["Zr", 0.0816, 0.8598, 0.6946], ["O", 0.9606, 0.177, 0.5479], ["O", 0.6284, 0.14, 0.9865], ["O", 0.2861, 0.2329, 0.8848], ["Zr", 0.6999, 0.5838, 0.5238], ["O", 0.2986, 0.2072, 0.6354], ["O", 0.0997, 0.6999, 0.9548], ["O", 0.518, 0.2796, 0.8462], ["Zr", 0.6523, 0.0067, 0.8352], ["Zr", 0.9398, 0.0758, 0.6697], ["Zr", 0.5862, 0.6527, 0.9131], ["O", 0.2755, 0.2422, 0.5111], ["O", 0.5941, 0.8616, 0.8125], ["Zr", 0.6642, 0.0329, 0.7099], ["Zr", 0.6057, 0.2451, 0.7908], ["O", 0.7156, 0.0256, 0.5711], ["O", 0.4295, 0.489, 0.8059], ["O", 0.2485, 0.8434, 0.9086], ["O", 0.0371, 0.1854, 0.8768], ["O", 0.1327, 0.7694, 0.5623], ["O", 0.3966, 0.8421, 0.8536], ["O", 0.1753, 0.4395, 0.8776], ["Zr", 0.86, 0.5365, 0.6183], ["Zr", 0.7363, 0.3347, 0.663], ["Zr", 0.5386, 0.4486, 0.8542], ["O", 0.2649, 0.5324, 0.9522], ["O", 0.5337, 0.0977, 0.8071], ["O", 0.9671, 0.5209, 0.9033], ["Zr", 0.3932, 0.5802, 0.6796], ["O", 0.8693, 0.7548, 0.8763], ["Zr", 0.0908, 0.3482, 0.776], ["Sc", 0.3313, 0.8607, 0.6561], ["O", 0.0674, 0.1909, 0.6646], ["Zr", 0.9008, 0.1299, 0.7739], ["O", 0.4178, 0.4423, 0.4877], ["O", 0.7893, 0.9202, 0.824], ["O", 0.066, 0.0233, 0.7079], ["O", 0.7206, 0.0805, 0.8862], ["O", 0.2272, 0.6501, 0.8833], ["O", 0.6322, 0.6834, 0.694], ["O", 0.6162, 0.1681, 0.738], ["O", 0.7633, 0.2094, 0.5167], ["Zr", 0.279, 0.5249, 0.842], ["O", 0.9096, 0.1946, 0.9466], ["O", 0.5013, 0.186, 0.9245], ["Zr", 0.4225, 0.1489, 0.8652], ["O", 0.9669, 0.0238, 0.613], ["O", 0.214, 0.343, 0.7303], ["Zr", 0.1536, 0.6554, 0.615], ["O", 0.1557, 0.0312, 0.5597], ["O", 0.3235, 0.1039, 0.8129], ["O", 0.6201, 0.097, 0.6589], ["O", 0.3897, 0.1424, 0.6968], ["O", 0.6765, 0.8942, 0.662], ["O", 0.6145, 0.6489, 0.9744], ["O", 0.1579, 0.9983, 0.8555], ["Zr", 0.6098, 0.0608, 0.9332], ["O", 0.7047, 0.4178, 0.7113], ["O", 0.4696, 0.5629, 0.6262], ["O", 0.7037, 0.4482, 0.619], ["O", 0.0655, 0.7835, 0.8653], ["O", 0.9442, 0.8737, 0.5633], ["Zr", 0.4781, 0.7401, 0.8153], ["O", 0.8341, 0.0853, 0.7217], ["O", 0.9108, 0.8933, 0.6821], ["O", 0.4389, 0.7191, 0.9298], ["O", 0.3152, 0.7466, 0.6127], ["O", 0.9996, 0.3806, 0.4946], ["O", 0.3186, 0.4327, 0.6696], ["O", 0.3626, 0.3472, 0.9733], ["O", 0.8836, 0.4143, 0.6589], ["O", 0.8335, 0.6597, 0.6545], ["O", 0.5121, 0.9714, 0.7303], ["O", 0.7999, 0.6232, 0.5703], ["O", 0.9118, 0.3922, 0.5826], ["O", 0.86, 0.3092, 0.8711], ["Zr", 0.1284, 0.1776, 0.5395], ["O", 0.078, 0.1816, 0.7784], ["O", 0.4899, 0.5154, 0.723], ["O", 0.2124, 0.5545, 0.573], ["Zr", 0.8742, 0.0309, 0.5528], ["O", 0.8479, 0.208, 0.6495], ["O", 0.4068, 0.7746, 0.7608], ["O", 0.1069, 0.4243, 0.645], ["O", 0.6619, 0.7946, 0.9041], ["O", 0.3706, 0.8822, 0.4718], ["O", 0.627, 0.6226, 0.4706], ["O", 0.3112, 0.6813, 0.8153], ["O", 0.4333, 0.7498, 0.6824], ["O", 0.1177, 0.6386, 0.7967], ["O", 0.5202, 0.9333, 0.9544], ["Sc", 0.7451, 0.7895, 0.7869], ["O", 0.9132, 0.7704, 0.7957], ["O", 0.0628, 0.7273, 0.7293], ["O", 0.1982, 0.6299, 0.4683], ["O", 0.2025, 0.9809, 0.6483], ["O", 0.0413, 0.4788, 0.7403], ["Sc", 0.6204, 0.1495, 0.5435], ["O", 0.8053, 0.7175, 0.5053], ["O", 0.1911, 0.8673, 0.7932], ["Zr", 0.5925, 0.9577, 0.6137], ["O", 0.5567, 0.3056, 0.6404], ["Sc", 0.9931, 0.3091, 0.6272], ["O", 0.2815, 0.5671, 0.7354], ["Zr", 0.9526, 0.8831, 0.8381], ["Zr", 0.209, 0.6552, 0.527], ["Zr", 0.415, 0.1034, 0.7547], ["O", 0.5175, 0.1026, 0.5873], ["Zr", 0.8439, 0.3876, 0.8172], ["O", 0.3886, 0.4568, 0.8814], ["Sc", 0.2797, 0.3792, 0.9207], ["O", 0.5324, 0.6296, 0.8546], ["O", 0.3316, 0.0426, 0.9059], ["Zr", 0.3648, 0.42, 0.7574], ["O", 0.0921, 0.8022, 0.6388], ["O", 0.7538, 0.1457, 0.8054], ["Zr", 0.2295, 0.7244, 0.7588], ["O", 0.8984, 0.7638, 0.9514], ["O", 0.7665, 0.4447, 0.5125], ["O", 0.3285, 0.8399, 0.9772], ["O", 0.1476, 0.0834, 0.9602], ["O", 0.8079, 0.6713, 0.7375], ["O", 0.4444, 0.9745, 0.6417]]}, "definitions": "The barrier for holes is the channel's valence edge less the insulator's, and that for electrons is the insulator's conduction edge less the channel's. By our own rule, the glass's valence edge passes over one filled level for every 20 anions, which in oxides usually puts it 0.2 to 0.7 eV under the highest, and with nitrogen can put it further. Its conduction edge passes over up to as many empty levels that are spread over fewer than ten atoms.", "run_times": ["r²SCAN and HSE06 on the channel's crystal in our DFT code (8 atoms): 52 s on 16 vCPUs (AMD EPYC).", "melt, quench and vibrations of the glass with PET-MAD, 6 runs (103 atoms): 1,187 to 2,094 s each on 4 vCPUs (AMD EPYC, Intel Xeon).", "r²SCAN relaxation of the glass in our DFT code, 6 runs (103 atoms): 127 to 1,680 s each on 16 vCPUs (AMD EPYC, Intel Xeon).", "levels of the glass in our DFT code, once with HSE06 and twice with dielectric-dependent PBE0, 6 runs (103 atoms): 206 to 635 s each on 16 vCPUs (AMD EPYC, Intel Xeon).", "melt and quench of the insulator on the channel with PET-MAD, 10 runs (262 atoms): 1,004 to 2,308 s each on 16 vCPUs (AMD EPYC).", "r²SCAN relaxation of the stack in our DFT code, 10 runs (262 atoms): 303 to 997 s each on 16 vCPUs (AMD EPYC, Intel Xeon)."]}